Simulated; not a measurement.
{"formula": "La2Au4Al3Ge", "space_group": "P-4m2", "property": "Mössbauer parameters", "of": {"nucleus": "197Au"}, "method": {"name": "r²SCAN", "program": "dft", "known_error": "Those of linear gold(I) were 11 to 38% too small, and those of square-planar gold(III) up to 1.9 mm/s off, most of all where the measured one is near zero."}, "notes": ["Spin–orbit coupling is left out, which can move the gradients at and beside Au. In our tests it moved some heavy elements' by next to nothing, and Bi's in Bi₂Se₃ by over half.", "The line was fitted to shifts from −1.47 to +2.45 mm/s, so one outside that range may be further off."], "caution": "Some of these results are doubtful; see the notes after them.", "structure": {"cell": {"a": 4.477, "c": 10.402}, "sites": [["La", "2g", 0, 0.5, 0.2525], ["Au", "1a", 0, 0, 0], ["Au", "1b", 0.5, 0.5, 0], ["Au", "2g", 0, 0.5, 0.6305], ["Al", "1c", 0.5, 0.5, 0.5], ["Al", "2g", 0, 0.5, 0.874], ["Ge", "1d", 0, 0, 0.5]], "relaxed_in": "r²SCAN", "starting_structure": "a calculated one from the Alexandria database"}, "values": {"sites": {"Au1": {"isomer_shift_mm_per_s": null, "quadrupole_splitting_mm_per_s": -1.39, "Vzz_1e21_V_per_m2": -13.1, "asymmetry": 0, "Vzz_axis": "along c"}, "Au2": {"isomer_shift_mm_per_s": null, "quadrupole_splitting_mm_per_s": -1.19, "Vzz_1e21_V_per_m2": -11.2, "asymmetry": 0, "Vzz_axis": "along c"}, "Au3": {"isomer_shift_mm_per_s": null, "quadrupole_splitting_mm_per_s": -0.68, "Vzz_1e21_V_per_m2": -6.01, "asymmetry": 0.63, "Vzz_axis": "at right angles to c"}}}, "ground_state": {"method": "r²SCAN", "program": "dft", "energy_above_hull_meV_per_atom": 38, "magnetic_order": "none"}, "notes_on_the_results": {"notes": ["The parameters are for atoms at rest. Velocities are for the γ ray of 77.3 keV. The splitting has the sign of eQVzz, for the ground level's tabulated quadrupole moment Q of +547 mb (Stone, IAEA, INDC(NDS)-0833, 2021). A site's number counts its element's sites in the structure's order.", "At Au1 the isomer shift comes out as +4.25 mm/s.", "At Au2 the isomer shift comes out as +4.22 mm/s.", "At Au2, a coarser mesh of k-points changes the quadrupole splitting by 0.08 mm/s.", "At Au3 the isomer shift comes out as +4.73 mm/s.", "By Löwdin's projections in the DFT code, Au1's d orbitals hold 9.58 electrons, and dxy + dx²−y² − (dxz + dyz)/2 − dz² is +0.02, with z along the axis of Vzz; Au2's d orbitals hold 9.59 electrons, and dxy + dx²−y² − (dxz + dyz)/2 − dz² is +0.01, with z along the axis of Vzz; Au3's d orbitals hold 9.52 electrons, and dxy + dx²−y² − (dxz + dyz)/2 − dz² is 0.00, with z along the axis of Vzz. These counts move charge from anions to cations, so they compare only between sites with like neighbours, and to about 0.03 electron. A positive imbalance makes Vzz more positive, but uneven p orbitals, which aren't counted, often outweigh it.", "The isomer shift is against a source in Pt, from the density at the nucleus by a straight line that is fitted to the measured shifts of 12 sites. It misses those by nearly a fifth of their range, so the shift isn't given as a value."]}, "run_times": {"this_property": ["r²SCAN single point with electric field gradients (10 atoms, 1,960 k-points): 1.9 min on 4 vCPUs (Intel Xeon).", "r²SCAN single point with electric field gradients on a coarser k-mesh as a check (10 atoms, 864 k-points): 1.7 min on 4 vCPUs (Intel Xeon).", "r²SCAN single point (10 atoms, 432 k-points): 36 s on 4 vCPUs (AMD EPYC).", "Together these used 17 vCPU-minutes."]}}